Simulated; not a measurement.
{"formula": "C8H7N3O", "space_group": "P2_1/c", "property": "relaxed structure and formation energy", "method": {"name": "r²SCAN+rVV10", "program": "dft", "known_error": "On molecular and organic crystals with hydrogen in our tests, none with a Hubbard U, it put 14 formation energies 0.1 eV per atom below their measured enthalpies, and made volumes 5% too small, on average. Its competing phases and elements may have used any of our builds. Put on one zero, their energies agreed within 0.13 meV per atom in nine of ten, but about one magnetic run in fifty ended in another state."}, "notes": ["A learned potential took the relaxation's first steps, and DFT finished it. No distortion of lower symmetry was looked for, except any that an order of spins or orbitals brings, so the crystal may be unstable against one.", "The hull is built from a list of measured and predicted phases of these elements, in the same method. Most of those were relaxed by a learned potential and then loosely by DFT, which in a few left the potential's cell as it was.", "The formation energy leaves out zero-point energy, which matters with so much hydrogen.", "The cohesive energy is relative to free atoms, and not to free molecules.", "An organic compound can lie far above the hull and still keep, since its bonds change only over high barriers.", "The groups are judged by their atoms' distances, and leave out bonds to metals.", "A label such as C1 counts that element's sites, in the structure's order.", "The formation energy is relative to graphite, H₂ molecules, O₂ molecules and N₂ molecules.", "Our list of phases has no other structure of this formula, so none was compared.", "In a crystal of molecules, the gap in r²SCAN+rVV10 was typically 35 to 45% narrower than by G₀W₀ in our tests."], "values": {"formation_energy_eV_per_atom": -0.084, "energy_above_hull_meV_per_atom": 235, "cohesive_energy_eV_per_atom": 5.1, "band_gap_eV": 3.43, "gap_is_direct": false, "least_direct_gap_eV": 3.48, "density_g_per_cm3": 1.52, "volume_Å3_per_atom": 9.28, "magnetic_order": "none", "covalent_groups_of_non_metals_per_formula_unit": {"C8H7N3O": 1}, "dimensions_of_bonding": 0, "is_polar": false, "nearest_neighbours_Å": {"H–O": 1.01, "C–H": 1.08, "C–N": 1.32, "C–O": 1.35, "C–C": 1.38}, "neighbours": {"C1, C3, C7 and C8": "1 H at 1.08 to 1.09 Å and 2 C at 1.38 to 1.40 Å (C–C–C 119 to 121°)", "C2 and C5": "1 H at 1.08 Å and 2 N at 1.32 to 1.36 Å (N–C–N 109 to 114°)", "C4": "2 C at 1.39 Å and 1 N at 1.42 Å", "C6": "1 O at 1.35 Å and 2 C at 1.40 Å", "H1, H2, H3, H5, H6 and H7": "1 C at 1.08 to 1.09 Å", "H4": "1 O at 1.01 Å, facing 1 N at 1.65 Å (O–H···N 170°)", "O": "1 H at 1.01 Å and 1 C at 1.35 Å", "N1": "1 C at 1.32 Å and 1 N at 1.36 Å (C–N–N 103°)", "N2": "2 C at 1.34 and 1.42 Å and 1 N at 1.36 Å", "N3": "2 C at 1.33 and 1.36 Å (104° apart)"}, "lowest_mixture_of_other_formulas": [{"formula": "C", "share_of_atoms": 0.368}, {"formula": "NH4CH2O2N", "space_group": "Ibam", "share_of_atoms": 0.289, "formation_energy_eV_per_atom": -0.731, "structure_is_from": "the Materials Project"}, {"formula": "NH3", "space_group": "P2_13", "share_of_atoms": 0.21, "formation_energy_eV_per_atom": -0.365, "structure_is_from": "the Materials Project"}, {"formula": "C3H6N6", "space_group": "P2_1/c", "share_of_atoms": 0.132, "formation_energy_eV_per_atom": -0.23}], "energy_above_that_mixture_meV_per_atom": 235}, "structure": {"cell": {"a": 5.637, "b": 6.907, "c": 18.557, "beta": 102.61}, "sites": [["C", "4e", 0.0288, 0.1999, 0.1812], ["C", "4e", 0.0829, 0.7201, 0.0435], ["C", "4e", 0.0948, 0.1626, 0.2565], ["C", "4e", 0.1868, 0.1526, 0.136], ["C", "4e", 0.2791, 0.2458, 0.016], ["C", "4e", 0.3206, 0.0791, 0.2866], ["C", "4e", 0.4082, 0.0627, 0.1651], ["C", "4e", 0.4742, 0.0272, 0.2401], ["H", "4e", 0.0264, 0.7039, 0.2081], ["H", "4e", 0.1423, 0.7303, 0.8423], ["H", "4e", 0.2383, 0.6867, 0.0873], ["H", "4e", 0.2878, 0.1054, 0.389], ["H", "4e", 0.3538, 0.0411, 0.7362], ["H", "4e", 0.4752, 0.256, 0.5333], ["H", "4e", 0.4711, 0.5204, 0.3704], ["O", "4e", 0.3988, 0.0444, 0.3593], ["N", "4e", 0.107, 0.7247, 0.4774], ["N", "4e", 0.1271, 0.2033, 0.0602], ["N", "4e", 0.1511, 0.2061, 0.4496]], "relaxed_in": "r²SCAN+rVV10", "before_relaxation": {"source": "a measured one from the Crystallography Open Database", "space_group": "P2_1/c", "cell": {"a": 5.665, "b": 7.29, "c": 18.787, "beta": 102.52}, "sites": [["C", "4e", 0.0301, 0.2142, 0.1838], ["C", "4e", 0.0867, 0.7289, 0.0395], ["C", "4e", 0.0955, 0.1807, 0.2578], ["C", "4e", 0.1816, 0.1616, 0.1391], ["C", "4e", 0.2687, 0.2496, 0.0193], ["C", "4e", 0.3137, 0.0951, 0.2871], ["C", "4e", 0.3971, 0.0719, 0.1675], ["C", "4e", 0.4622, 0.0399, 0.2416], ["H", "4e", 0.009, 0.717, 0.21], ["H", "4e", 0.122, 0.727, 0.838], ["H", "4e", 0.226, 0.699, 0.077], ["H", "4e", 0.279, 0.119, 0.388], ["H", "4e", 0.386, 0.019, 0.738], ["H", "4e", 0.443, 0.247, 0.536], ["H", "4e", 0.498, 0.531, 0.365], ["O", "4e", 0.3918, 0.0613, 0.3598], ["N", "4e", 0.1124, 0.7201, 0.4745], ["N", "4e", 0.1216, 0.2069, 0.0633], ["N", "4e", 0.1442, 0.2093, 0.4536]]}}, "measured": ["Measured at 293 K: a = 5.665 Å, b = 7.290 Å, c = 18.787 Å and β = 102.52° (Foces-Foces et al., Acta Crystallographica C, 1999; COD 2008656). The relaxed volume is 6.9% smaller. In the measured cell, the relaxed fractional coordinates put every atom but H within 0.14 Å of its measured place, and every H within 0.24 Å. A measured place of H is often rough, above all where it was found with X-rays, which hardly see H and put it too near the atom that it is bonded to."], "notes_on_the_results": {"notes": ["Its volume ends 7% smaller than in the measured structure from which it began. The calculation leaves out thermal and zero-point expansion.", "The strongest bonds, judged by their lengths, form separate C₈H₇ON₃ groups, and the shortest contact between those is H–N at 1.65 Å. Between atoms other than H it is O–N at 2.65 Å.", "No moments survive from a start with parallel spins.", "The band gap is indirect, from the zone-boundary point k = (0.5, 0, 0) to the zone-boundary point k = (0, 0.5, 0). The least direct gap lies at a point near k = (0.11, 0.22, −0.33). Here k is in the reciprocal axes of the conventional cell."]}, "run_times": {"relaxation_and_ground_state": ["The learned potential PET-MAD, first guess at the structure, which DFT may not use (76 atoms): 39 s on 4 vCPUs (AMD EPYC).", "r²SCAN+rVV10 single point (76 atoms, 12 k-points, spin-polarised): 20 s on 16 vCPUs (Intel Xeon).", "r²SCAN+rVV10 relaxation, 3 runs (76 atoms): from 8 s (16 k-points, 2 steps) to 38 s (60 k-points, 2 steps) on 16 vCPUs, summing to 78 s.", "r²SCAN+rVV10 single point with band energies, 3 runs (76 atoms, 16 k-points): from 8 s (bands at 8 k-points) to 46 s (bands at 57 k-points) on 16 vCPUs, summing to 77 s.", "Together these used 49 vCPU-minutes."]}}